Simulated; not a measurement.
{"series": "NH₃ splitting across the bonds of amorphous SiOCN with 11% H", "what_changes": "the bond", "about": "These values are gathered from the members' own records, and the series may have further members that aren't given here. A pair of members is compared in the methods that have both. The methods disagree on it if two put it in opposite orders, each by more than any stated margin, and it's otherwise too close to tell if one is within that margin. Signs are counted likewise. A percentage is null where the mean size is within the margin. Agreement between methods doesn't show that they're right.", "quantities": [{"quantity": "the lowest top over the free gas, in eV", "methods_and_checks": ["Plane-wave PAW DFT in VASP 6.6.1, at Γ, in periodic amorphous cells with no surface, which a learned potential quenched or annealed and DFT relaxed. The learned potential PET-MAD searched the bonds, and r²SCAN+rVV10 repeated a few. The other methods are single points at its structures. A molecule H–Y splits across a bond M–X, to give M–Y and X–H. It reacts, with no second one to help it, and energies have no zero-point term. A top is a path's highest saddle, and its barrier counts from the lowest minimum found before it, inside the film. A lowest value is among the few bonds that DFT repeated, and a typical one is a mean over about three near the potential's median. Energies over the free gas include the strain of making room in a cell of fixed volume, which a surface would spare, and which can outweigh the bonds' own energies in a dense film or for a large molecule. At a metal, Y usually ends among several cations, of which M is only one and needn't be the nearest, so a film's different bonds can give much the same products. In a silicate X may have no second Si, so that the reaction there cuts no bridge between two Si. These reactions missed our thin check against measurements: the lowest energies of reaction were about 1.1 eV (530%) too low, the measured ones lay between our lowest and typical ones, and one of three orders was wrong. In small molecules all four functionals put such tops about 0.2 eV (15%) under CCSD(T)'s, so their agreement doesn't bound the error. A typical value is also unsure by about 0.2 eV (11 to 27%), from the choice of bonds. In films with a metal, a harder search moved values by up to 0.4 eV (about half their size), and a large molecule's typical ones by far more."], "members": [{"member": "Si–C", "r²SCAN+rVV10": 0.21, "r²SCAN": 0.47, "rev-vdW-DF2": 0.5, "PBE0-D3(BJ)": 0.14}, {"member": "Si–N", "r²SCAN+rVV10": 0.35, "r²SCAN": 0.6, "rev-vdW-DF2": 0.48, "PBE0-D3(BJ)": 0.31}, {"member": "Si–O", "r²SCAN+rVV10": 0.25, "r²SCAN": 0.52, "rev-vdW-DF2": 0.17, "PBE0-D3(BJ)": 0.33}], "agreement": {"margin": 0.1, "all methods": {"on_each_member's_sign": {"agree": 3, "disagree": 0}, "on_each_pair's_order": {"agree": 0, "disagree": 1, "too_close_to_tell": 2}}, "r²SCAN against r²SCAN+rVV10": {"on_each_member's_sign": {"agree": 3, "disagree": 0}, "on_each_pair's_order": {"agree": 1, "disagree": 0, "too_close_to_tell": 2}, "mean_difference": 0.26, "mean_absolute_difference_as_percent_of_the_mean_size": 96.3, "mean_absolute_difference_in_changes_between_members_as_percent_of_their_mean_size": null}, "rev-vdW-DF2 against r²SCAN+rVV10": {"on_each_member's_sign": {"agree": 3, "disagree": 0}, "on_each_pair's_order": {"agree": 0, "disagree": 0, "too_close_to_tell": 3}, "mean_difference": 0.113, "mean_absolute_difference_as_percent_of_the_mean_size": 61.7, "mean_absolute_difference_in_changes_between_members_as_percent_of_their_mean_size": null}, "PBE0-D3(BJ) against r²SCAN+rVV10": {"on_each_member's_sign": {"agree": 3, "disagree": 0}, "on_each_pair's_order": {"agree": 1, "disagree": 0, "too_close_to_tell": 2}, "mean_difference": -0.01, "mean_absolute_difference_as_percent_of_the_mean_size": 23.5, "mean_absolute_difference_in_changes_between_members_as_percent_of_their_mean_size": null}}}, {"quantity": "the barrier at the bond with the lowest top, in eV", "methods_and_checks": ["Plane-wave PAW DFT in VASP 6.6.1, at Γ, in periodic amorphous cells with no surface, which a learned potential quenched or annealed and DFT relaxed. The learned potential PET-MAD searched the bonds, and r²SCAN+rVV10 repeated a few. The other methods are single points at its structures. A molecule H–Y splits across a bond M–X, to give M–Y and X–H. It reacts, with no second one to help it, and energies have no zero-point term. A top is a path's highest saddle, and its barrier counts from the lowest minimum found before it, inside the film. A lowest value is among the few bonds that DFT repeated, and a typical one is a mean over about three near the potential's median. Energies over the free gas include the strain of making room in a cell of fixed volume, which a surface would spare, and which can outweigh the bonds' own energies in a dense film or for a large molecule. At a metal, Y usually ends among several cations, of which M is only one and needn't be the nearest, so a film's different bonds can give much the same products. In a silicate X may have no second Si, so that the reaction there cuts no bridge between two Si. These reactions missed our thin check against measurements: the lowest energies of reaction were about 1.1 eV (530%) too low, the measured ones lay between our lowest and typical ones, and one of three orders was wrong. In small molecules all four functionals put such tops about 0.2 eV (15%) under CCSD(T)'s, so their agreement doesn't bound the error. A typical value is also unsure by about 0.2 eV (11 to 27%), from the choice of bonds. In films with a metal, a harder search moved values by up to 0.4 eV (about half their size), and a large molecule's typical ones by far more."], "members": [{"member": "Si–C", "r²SCAN+rVV10": 0.6, "r²SCAN": 0.58, "rev-vdW-DF2": 0.78, "PBE0-D3(BJ)": 0.55}, {"member": "Si–N", "r²SCAN+rVV10": 0.94, "r²SCAN": 0.94, "rev-vdW-DF2": 1.0, "PBE0-D3(BJ)": 0.9}, {"member": "Si–O", "r²SCAN+rVV10": 0.91, "r²SCAN": 0.95, "rev-vdW-DF2": 0.8, "PBE0-D3(BJ)": 0.98}], "agreement": {"margin": 0.1, "all methods": {"on_each_member's_sign": {"agree": 3, "disagree": 0}, "on_each_pair's_order": {"agree": 1, "disagree": 0, "too_close_to_tell": 2}}, "r²SCAN against r²SCAN+rVV10": {"on_each_member's_sign": {"agree": 3, "disagree": 0}, "on_each_pair's_order": {"agree": 2, "disagree": 0, "too_close_to_tell": 1}, "mean_difference": 0.00667, "mean_absolute_difference_as_percent_of_the_mean_size": 2.4, "mean_absolute_difference_in_changes_between_members_as_percent_of_their_mean_size": 17.6}, "rev-vdW-DF2 against r²SCAN+rVV10": {"on_each_member's_sign": {"agree": 3, "disagree": 0}, "on_each_pair's_order": {"agree": 1, "disagree": 0, "too_close_to_tell": 2}, "mean_difference": 0.0433, "mean_absolute_difference_as_percent_of_the_mean_size": 14.3, "mean_absolute_difference_in_changes_between_members_as_percent_of_their_mean_size": 85.3}, "PBE0-D3(BJ) against r²SCAN+rVV10": {"on_each_member's_sign": {"agree": 3, "disagree": 0}, "on_each_pair's_order": {"agree": 2, "disagree": 0, "too_close_to_tell": 1}, "mean_difference": -0.00667, "mean_absolute_difference_as_percent_of_the_mean_size": 6.5, "mean_absolute_difference_in_changes_between_members_as_percent_of_their_mean_size": 35.3}}}, {"quantity": "the lowest energy of reaction, in eV", "methods_and_checks": ["Plane-wave PAW DFT in VASP 6.6.1, at Γ, in periodic amorphous cells with no surface, which a learned potential quenched or annealed and DFT relaxed. The learned potential PET-MAD searched the bonds, and r²SCAN+rVV10 repeated a few. The other methods are single points at its structures. A molecule H–Y splits across a bond M–X, to give M–Y and X–H. It reacts, with no second one to help it, and energies have no zero-point term. A top is a path's highest saddle, and its barrier counts from the lowest minimum found before it, inside the film. A lowest value is among the few bonds that DFT repeated, and a typical one is a mean over about three near the potential's median. Energies over the free gas include the strain of making room in a cell of fixed volume, which a surface would spare, and which can outweigh the bonds' own energies in a dense film or for a large molecule. At a metal, Y usually ends among several cations, of which M is only one and needn't be the nearest, so a film's different bonds can give much the same products. In a silicate X may have no second Si, so that the reaction there cuts no bridge between two Si. These reactions missed our thin check against measurements: the lowest energies of reaction were about 1.1 eV (530%) too low, the measured ones lay between our lowest and typical ones, and one of three orders was wrong. In small molecules all four functionals put such tops about 0.2 eV (15%) under CCSD(T)'s, so their agreement doesn't bound the error. A typical value is also unsure by about 0.2 eV (11 to 27%), from the choice of bonds. In films with a metal, a harder search moved values by up to 0.4 eV (about half their size), and a large molecule's typical ones by far more."], "members": [{"member": "Si–C", "r²SCAN+rVV10": -2.58, "r²SCAN": -2.35, "rev-vdW-DF2": -2.05, "PBE0-D3(BJ)": -2.72}, {"member": "Si–N", "r²SCAN+rVV10": -1.08, "r²SCAN": -0.83, "rev-vdW-DF2": -0.86, "PBE0-D3(BJ)": -1.03}, {"member": "Si–O", "r²SCAN+rVV10": -0.96, "r²SCAN": -0.72, "rev-vdW-DF2": -0.9, "PBE0-D3(BJ)": -0.91}], "agreement": {"margin": 0.1, "all methods": {"on_each_member's_sign": {"agree": 3, "disagree": 0}, "on_each_pair's_order": {"agree": 2, "disagree": 0, "too_close_to_tell": 1}}, "r²SCAN against r²SCAN+rVV10": {"on_each_member's_sign": {"agree": 3, "disagree": 0}, "on_each_pair's_order": {"agree": 3, "disagree": 0}, "mean_difference": 0.24, "mean_absolute_difference_as_percent_of_the_mean_size": 15.6, "mean_absolute_difference_in_changes_between_members_as_percent_of_their_mean_size": 1.2}, "rev-vdW-DF2 against r²SCAN+rVV10": {"on_each_member's_sign": {"agree": 3, "disagree": 0}, "on_each_pair's_order": {"agree": 2, "disagree": 0, "too_close_to_tell": 1}, "mean_difference": 0.27, "mean_absolute_difference_as_percent_of_the_mean_size": 17.5, "mean_absolute_difference_in_changes_between_members_as_percent_of_their_mean_size": 29.0}, "PBE0-D3(BJ) against r²SCAN+rVV10": {"on_each_member's_sign": {"agree": 3, "disagree": 0}, "on_each_pair's_order": {"agree": 3, "disagree": 0}, "mean_difference": -0.0133, "mean_absolute_difference_as_percent_of_the_mean_size": 5.2, "mean_absolute_difference_in_changes_between_members_as_percent_of_their_mean_size": 11.7}}}, {"quantity": "a typical top over the free gas, in eV", "methods_and_checks": ["Plane-wave PAW DFT in VASP 6.6.1, at Γ, in periodic amorphous cells with no surface, which a learned potential quenched or annealed and DFT relaxed. The learned potential PET-MAD searched the bonds, and r²SCAN+rVV10 repeated a few. The other methods are single points at its structures. A molecule H–Y splits across a bond M–X, to give M–Y and X–H. It reacts, with no second one to help it, and energies have no zero-point term. A top is a path's highest saddle, and its barrier counts from the lowest minimum found before it, inside the film. A lowest value is among the few bonds that DFT repeated, and a typical one is a mean over about three near the potential's median. Energies over the free gas include the strain of making room in a cell of fixed volume, which a surface would spare, and which can outweigh the bonds' own energies in a dense film or for a large molecule. At a metal, Y usually ends among several cations, of which M is only one and needn't be the nearest, so a film's different bonds can give much the same products. In a silicate X may have no second Si, so that the reaction there cuts no bridge between two Si. These reactions missed our thin check against measurements: the lowest energies of reaction were about 1.1 eV (530%) too low, the measured ones lay between our lowest and typical ones, and one of three orders was wrong. In small molecules all four functionals put such tops about 0.2 eV (15%) under CCSD(T)'s, so their agreement doesn't bound the error. A typical value is also unsure by about 0.2 eV (11 to 27%), from the choice of bonds. In films with a metal, a harder search moved values by up to 0.4 eV (about half their size), and a large molecule's typical ones by far more."], "members": [{"member": "Si–C", "note": "It's over 3 bonds.", "r²SCAN+rVV10": 2.18, "r²SCAN": 2.46, "rev-vdW-DF2": 2.16, "PBE0-D3(BJ)": 2.23}, {"member": "Si–N", "note": "It's over 3 bonds. M and X stay bonded at 1 of them. A doubt at one of them: The path's own end is only 0.07 eV under its top, so the way on to the products' lowest form may pass higher.", "r²SCAN+rVV10": 2.77, "r²SCAN": 3.05, "rev-vdW-DF2": 2.72, "PBE0-D3(BJ)": 2.72}, {"member": "Si–O", "note": "It's over 3 bonds. M and X stay bonded at 1 of them. ", "r²SCAN+rVV10": 2.16, "r²SCAN": 2.43, "rev-vdW-DF2": 2.09, "PBE0-D3(BJ)": 2.16}], "agreement": {"margin": 0.1, "all methods": {"on_each_member's_sign": {"agree": 3, "disagree": 0}, "on_each_pair's_order": {"agree": 2, "disagree": 0, "too_close_to_tell": 1}}, "r²SCAN against r²SCAN+rVV10": {"on_each_member's_sign": {"agree": 3, "disagree": 0}, "on_each_pair's_order": {"agree": 2, "disagree": 0, "too_close_to_tell": 1}, "mean_difference": 0.277, "mean_absolute_difference_as_percent_of_the_mean_size": 11.7, "mean_absolute_difference_in_changes_between_members_as_percent_of_their_mean_size": 1.6}, "rev-vdW-DF2 against r²SCAN+rVV10": {"on_each_member's_sign": {"agree": 3, "disagree": 0}, "on_each_pair's_order": {"agree": 2, "disagree": 0, "too_close_to_tell": 1}, "mean_difference": -0.0467, "mean_absolute_difference_as_percent_of_the_mean_size": 2.0, "mean_absolute_difference_in_changes_between_members_as_percent_of_their_mean_size": 8.2}, "PBE0-D3(BJ) against r²SCAN+rVV10": {"on_each_member's_sign": {"agree": 3, "disagree": 0}, "on_each_pair's_order": {"agree": 2, "disagree": 0, "too_close_to_tell": 1}, "mean_difference": 0.0, "mean_absolute_difference_as_percent_of_the_mean_size": 1.4, "mean_absolute_difference_in_changes_between_members_as_percent_of_their_mean_size": 16.4}}}, {"quantity": "a typical barrier, in eV", "methods_and_checks": ["Plane-wave PAW DFT in VASP 6.6.1, at Γ, in periodic amorphous cells with no surface, which a learned potential quenched or annealed and DFT relaxed. The learned potential PET-MAD searched the bonds, and r²SCAN+rVV10 repeated a few. The other methods are single points at its structures. A molecule H–Y splits across a bond M–X, to give M–Y and X–H. It reacts, with no second one to help it, and energies have no zero-point term. A top is a path's highest saddle, and its barrier counts from the lowest minimum found before it, inside the film. A lowest value is among the few bonds that DFT repeated, and a typical one is a mean over about three near the potential's median. Energies over the free gas include the strain of making room in a cell of fixed volume, which a surface would spare, and which can outweigh the bonds' own energies in a dense film or for a large molecule. At a metal, Y usually ends among several cations, of which M is only one and needn't be the nearest, so a film's different bonds can give much the same products. In a silicate X may have no second Si, so that the reaction there cuts no bridge between two Si. These reactions missed our thin check against measurements: the lowest energies of reaction were about 1.1 eV (530%) too low, the measured ones lay between our lowest and typical ones, and one of three orders was wrong. In small molecules all four functionals put such tops about 0.2 eV (15%) under CCSD(T)'s, so their agreement doesn't bound the error. A typical value is also unsure by about 0.2 eV (11 to 27%), from the choice of bonds. In films with a metal, a harder search moved values by up to 0.4 eV (about half their size), and a large molecule's typical ones by far more."], "members": [{"member": "Si–C", "note": "It's over 3 bonds.", "r²SCAN+rVV10": 2.61, "r²SCAN": 2.64, "rev-vdW-DF2": 2.5, "PBE0-D3(BJ)": 2.63}, {"member": "Si–N", "note": "It's over 3 bonds. M and X stay bonded at 1 of them. A doubt at one of them: The path's own end is only 0.07 eV under its top, so the way on to the products' lowest form may pass higher.", "r²SCAN+rVV10": 2.66, "r²SCAN": 2.69, "rev-vdW-DF2": 2.6, "PBE0-D3(BJ)": 2.64}, {"member": "Si–O", "note": "It's over 3 bonds. M and X stay bonded at 1 of them. ", "r²SCAN+rVV10": 2.74, "r²SCAN": 2.77, "rev-vdW-DF2": 2.63, "PBE0-D3(BJ)": 2.73}], "agreement": {"margin": 0.1, "all methods": {"on_each_member's_sign": {"agree": 3, "disagree": 0}, "on_each_pair's_order": {"agree": 0, "disagree": 0, "too_close_to_tell": 3}}, "r²SCAN against r²SCAN+rVV10": {"on_each_member's_sign": {"agree": 3, "disagree": 0}, "on_each_pair's_order": {"agree": 1, "disagree": 0, "too_close_to_tell": 2}, "mean_difference": 0.03, "mean_absolute_difference_as_percent_of_the_mean_size": 1.1, "mean_absolute_difference_in_changes_between_members_as_percent_of_their_mean_size": null}, "rev-vdW-DF2 against r²SCAN+rVV10": {"on_each_member's_sign": {"agree": 3, "disagree": 0}, "on_each_pair's_order": {"agree": 1, "disagree": 0, "too_close_to_tell": 2}, "mean_difference": -0.0933, "mean_absolute_difference_as_percent_of_the_mean_size": 3.5, "mean_absolute_difference_in_changes_between_members_as_percent_of_their_mean_size": null}, "PBE0-D3(BJ) against r²SCAN+rVV10": {"on_each_member's_sign": {"agree": 3, "disagree": 0}, "on_each_pair's_order": {"agree": 0, "disagree": 0, "too_close_to_tell": 3}, "mean_difference": -0.00333, "mean_absolute_difference_as_percent_of_the_mean_size": 0.6, "mean_absolute_difference_in_changes_between_members_as_percent_of_their_mean_size": null}}}, {"quantity": "a typical energy of reaction, in eV", "methods_and_checks": ["Plane-wave PAW DFT in VASP 6.6.1, at Γ, in periodic amorphous cells with no surface, which a learned potential quenched or annealed and DFT relaxed. The learned potential PET-MAD searched the bonds, and r²SCAN+rVV10 repeated a few. The other methods are single points at its structures. A molecule H–Y splits across a bond M–X, to give M–Y and X–H. It reacts, with no second one to help it, and energies have no zero-point term. A top is a path's highest saddle, and its barrier counts from the lowest minimum found before it, inside the film. A lowest value is among the few bonds that DFT repeated, and a typical one is a mean over about three near the potential's median. Energies over the free gas include the strain of making room in a cell of fixed volume, which a surface would spare, and which can outweigh the bonds' own energies in a dense film or for a large molecule. At a metal, Y usually ends among several cations, of which M is only one and needn't be the nearest, so a film's different bonds can give much the same products. In a silicate X may have no second Si, so that the reaction there cuts no bridge between two Si. These reactions missed our thin check against measurements: the lowest energies of reaction were about 1.1 eV (530%) too low, the measured ones lay between our lowest and typical ones, and one of three orders was wrong. In small molecules all four functionals put such tops about 0.2 eV (15%) under CCSD(T)'s, so their agreement doesn't bound the error. A typical value is also unsure by about 0.2 eV (11 to 27%), from the choice of bonds. In films with a metal, a harder search moved values by up to 0.4 eV (about half their size), and a large molecule's typical ones by far more."], "members": [{"member": "Si–C", "note": "It's over 3 bonds.", "r²SCAN+rVV10": 0.57, "r²SCAN": 0.85, "rev-vdW-DF2": 0.66, "PBE0-D3(BJ)": 0.6}, {"member": "Si–N", "note": "It's over 3 bonds. M and X stay bonded at 1 of them.", "r²SCAN+rVV10": 1.43, "r²SCAN": 1.71, "rev-vdW-DF2": 1.5, "PBE0-D3(BJ)": 1.38}, {"member": "Si–O", "note": "It's over 3 bonds. M and X stay bonded at 1 of them.", "r²SCAN+rVV10": 1.59, "r²SCAN": 1.87, "rev-vdW-DF2": 1.56, "PBE0-D3(BJ)": 1.57}], "agreement": {"margin": 0.1, "all methods": {"on_each_member's_sign": {"agree": 3, "disagree": 0}, "on_each_pair's_order": {"agree": 2, "disagree": 0, "too_close_to_tell": 1}}, "r²SCAN against r²SCAN+rVV10": {"on_each_member's_sign": {"agree": 3, "disagree": 0}, "on_each_pair's_order": {"agree": 3, "disagree": 0}, "mean_difference": 0.28, "mean_absolute_difference_as_percent_of_the_mean_size": 23.4, "mean_absolute_difference_in_changes_between_members_as_percent_of_their_mean_size": 0.0}, "rev-vdW-DF2 against r²SCAN+rVV10": {"on_each_member's_sign": {"agree": 3, "disagree": 0}, "on_each_pair's_order": {"agree": 2, "disagree": 0, "too_close_to_tell": 1}, "mean_difference": 0.0433, "mean_absolute_difference_as_percent_of_the_mean_size": 5.3, "mean_absolute_difference_in_changes_between_members_as_percent_of_their_mean_size": 11.8}, "PBE0-D3(BJ) against r²SCAN+rVV10": {"on_each_member's_sign": {"agree": 3, "disagree": 0}, "on_each_pair's_order": {"agree": 3, "disagree": 0}, "mean_difference": -0.0133, "mean_absolute_difference_as_percent_of_the_mean_size": 2.8, "mean_absolute_difference_in_changes_between_members_as_percent_of_their_mean_size": 7.8}}}]}